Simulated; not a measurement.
{"formula": "NaCrHfS4", "space_group": "P2/m", "property": "orbital make-up of the electronic states", "method": {"name": "r²SCAN, with Löwdin's projections of the states", "program": "our DFT code", "known_error": "In our tests on 61 crystals, our DFT code and VASP agreed within 0.05 eV on a centre and 1 point on a share nine times in ten, but another choice of orbitals often changes a share by 10 to 60% of itself, and typically moves a centre by 0.1 eV, or by 0.3 for an early metal's d and 0.7 for a metal's p."}, "notes": ["Our DFT code projects the states on free atoms' orbitals, made orthogonal by Löwdin's method, and our own script averages over energy, so counts and shares are approximate.", "A shell's centre is the mean energy of the middle 80% of its filled states, over all its element's atoms, and its marks are the means around their 10% and 90% points. Its count includes its share of the bonds, so a formally empty shell has one too.", "Energies are from the valence-band top, and states are counted down to −17 eV. A shell may have gaps between its marks, so its centre is a mean and needn't be a level. Weight in a distant band can pull a mark far out, and the centre too.", "The shares of the highest filled and the lowest empty state are means over any states that are degenerate with them. Those within 0.3 eV can differ, since a flatter band nearby can outweigh that state.", "The rest of the states lies in shells that aren't named, such as most elements' outer s, or in no orbital, as between the atoms. Most metals' empty p shells aren't projected on, so their neighbours' counts and shares take in part of that weight.", "These states are calculated without spin–orbit coupling, which would split Hf 5d.", "The remaining notes are on the crystal's structure and ground state.", "r²SCAN can choose the wrong magnetic order, or give one to a crystal that really has none."], "caution": "The crystal's structure or ground state is in some doubt; see the notes after the results.", "values": {"filled_shells": {"Cr 3d": {"electrons_per_atom": 4.7, "centre_eV": -2.01, "lower_mark_eV": -4.8, "upper_mark_eV": -0.6}, "Hf 5d": {"electrons_per_atom": 2.6, "centre_eV": null, "lower_mark_eV": null, "upper_mark_eV": -1.7}, "S 3p": {"electrons_per_atom": 4.7, "centre_eV": -2.55, "lower_mark_eV": -4.2, "upper_mark_eV": -0.9}}, "shares_within_0.3_eV_of_the_valence_band_top_percent": {"S 3p": 81, "Cr 3d": 15, "Hf 5d": 2, "the rest": 2}, "shares_within_0.3_eV_of_the_conduction_band_bottom_percent": {"Hf 5d": 38, "Cr 3d": 34, "S 3p": 19, "the rest": 9}, "shares_of_the_highest_filled_state_percent": {"S 3p": 99, "the rest": 1}, "shares_of_the_lowest_empty_state_percent": {"Hf 5d": 63, "Cr 3d": 14, "S 3p": 13, "the rest": 10}}, "structure": {"cell": {"a": 6.137, "b": 3.608, "c": 6.851, "beta": 91.13}, "sites": [["Na", "1a", 0, 0, 0], ["Cr", "1c", 0, 0, 0.5], ["Hf", "1h", 0.5, 0.5, 0.5], ["S", "2m", 0.3298, 0, 0.707], ["S", "2n", 0.1486, 0.5, 0.2997]], "relaxed_in": "r²SCAN", "starting_structure": "a calculated one, made by putting other elements into a structure from the Materials Project or the Crystallography Open Database and relaxing it with the learned potential PET-OMat"}, "ground_state": {"method": "r²SCAN", "program": "our DFT code", "energy_above_hull_meV_per_atom": 0, "magnetic_order": "antiferromagnetic"}, "notes_on_the_results": {"notes": ["Part of Hf 5d lies far down, among the s bands, which pull its lower mark down to −12.1 eV, and can pull its centre too, which comes out at −4.05 eV, so neither is given as a value.", "The remaining notes are on the crystal's structure and ground state.", "Without a U, the gap in r²SCAN of a compound with moments on an open d shell can be several times too narrow."]}, "run_times": {"this_property": ["Our DFT code, r²SCAN single point with density of states (14 atoms, 63 k-points, 540-point k-mesh for the density of states, spin-polarised): 50 s on 16 vCPUs (Intel Xeon)."]}}